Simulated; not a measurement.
{"material": "amorphous Bi₂₅Ga₁₅Al₁₁Te₄₉ oxide", "family": "optical oxide films and glasses", "design": {"base": "Te", "second": "Bi", "second_percent": 25, "third": "Ga", "third_percent": 15, "fourth": "Al", "fourth_percent": 11}, "nominal_atomic_percent": {"Al": 4.01, "Bi": 9.11, "Ga": 5.46, "O": 63.57, "Te": 17.85}, "method": "One cell of this glass, which learned potentials quenched from the melt and DFT then relaxed. One cell's values scatter about the glass's. Springs kept the hot anions from pairing. So fast a quench leaves more disorder than a real glass has, and the composition may really crystallise or unmix. VASP then calculated the cells in r²SCAN+rVV10 at one k-point, without spin. A cell counts as relaxed if no force is over 0.15 eV/Å. A learned potential proposes how the ions follow a strain or a field, and directions in which it slides are pinned. That can leave one cell's modulus a fifth too high. The moduli are Voigt's averages, an upper bound. Neighbours are counted within 1.32 times the cation's usual distance to its three nearest anions, and their means are over the cations. The mean bond length averages each kind of bond's median. The formation energy is from the elements' crystals and molecules, whose runs had their own cutoff and k-meshes, with no correction. The electrons' responses are plain r²SCAN's. The spectrum is of independent electrons on a finer mesh, with the empty bands raised by HSE06's shift. Tauc's line is fitted where α is 30,000 to 200,000 per cm, and no gap is given where it ends well below the cells' lowest transitions. The index is at 633 nm, from ε∞ in a finite field, with that spectrum's dispersion.", "check_against_measurements": {"summary": "Against measurements on dense films and bulk glasses of oxides and oxynitrides, this method's mean error, and its root-mean-square error in a change, were: density 1% low and 5% (45 cases); Young's modulus 18% low and 21% (29 cases); index 1% high and 3% (34 cases); dielectric constant κ 3% low and 37% (76 cases); Tauc gap 13% low and 23% (31 cases, and 1 with no value). Over amorphous materials of all sorts, they were 1% high and 2% for 50 bond lengths, and 1% high and 13% for 53 coordination numbers. No formation energy or thermal conductivity was compared.", "properties": {"density": {"bar": "met", "least_change_taken_as_resolved": "12%"}, "Young's modulus": {"bar": "missed, with an error in a change of 21% (23% among films), against a bar of 11% and 64% for predicting no change", "least_change_taken_as_resolved": "26%"}, "refractive index": {"bar": "missed, with an error in a change of 4.1% among films, against a bar of 3.5% and 19% for predicting no change", "least_change_taken_as_resolved": "7%"}, "dielectric constant κ": {"bar": "missed, with an error in a change of 37% (45% among films), against a bar of 15% and 90% for predicting no change", "least_change_taken_as_resolved": "57%"}, "Tauc gap": {"bar": "missed, with an error in a change of 23%, against a bar of 9% and 39% for predicting no change", "least_change_taken_as_resolved": "26%"}, "mean bond length": {"bar": "missed, with an error in a change of 2.7% among films, against a bar of 2% and 22% for predicting no change", "least_change_taken_as_resolved": "4%"}, "mean coordination number": {"bar": "missed, with an error in a change of 13% (15% among films), against a bar of 10% and 69% for predicting no change", "least_change_taken_as_resolved": "17%"}}}, "atoms_in_the_cell": {"Al": 4, "Bi": 9, "Ga": 5, "O": 63, "Te": 18}, "density_g_per_cm3": 5.952, "youngs_modulus_gpa": 47.493, "mean_coordination": 4.583, "mean_bond_length_angstrom": 2.07, "formation_energy_ev_per_atom": -1.487, "bulk_modulus_gpa": 35.51, "shear_modulus_gpa": 18.594, "failures": [], "structure_from_the_learned_potential": {"cubic_cell_side_angstrom": 11.6, "positions_angstrom": {"Al": [[7.143, 3.393, 2.912], [0.6, 6.404, 5.917], [4.579, 1.439, 2.177], [0.784, 10.744, 4.538]], "Bi": [[2.302, 7.201, 11.413], [8.427, 4.945, 5.473], [9.716, 5.398, 1.271], [3.784, 4.454, 2.406], [7.177, 0.526, 0.466], [5.76, 0.571, 8.585], [2.029, 8.878, 7.748], [8.736, 2.861, 8.801], [10.223, 1.997, 2.22]], "Ga": [[8.637, 10.484, 8.503], [6.355, 10.194, 2.853], [5.83, 9.247, 9.87], [6.575, 5.523, 8.084], [10.563, 9.224, 6.418]], "O": [[3.742, 5.21, 7.124], [9.604, 5.713, 10.767], [5.776, 11.4, 6.191], [0.8, 5.569, 10.167], [5.65, 5.998, 1.84], [6.374, 2.28, 7.113], [8.83, 9.106, 7.153], [9.086, 2.576, 6.647], [4.413, 5.171, 4.389], [9.179, 10.441, 10.236], [0.483, 11.184, 2.769], [8.334, 2.784, 1.783], [3.755, 2.086, 9.356], [1.313, 4.811, 4.95], [10.73, 3.8, 8.929], [6.409, 2.189, 10.021], [5.439, 5.164, 9.434], [10.406, 3.571, 4.019], [7.95, 0.544, 8.078], [2.233, 7.272, 5.828], [0.02, 7.874, 6.972], [9.675, 0.814, 0.341], [11.498, 6.612, 1.501], [7.718, 5.018, 3.327], [6.816, 9.764, 8.386], [6.089, 7.731, 10.8], [7.925, 10.436, 1.617], [8.344, 7.116, 1.647], [6.2, 4.946, 6.334], [0.849, 1.023, 0.146], [1.097, 10.564, 6.368], [2.912, 6.959, 9.196], [10.941, 0.934, 9.444], [8.262, 4.855, 8.158], [2.58, 3.257, 0.41], [3.445, 2.449, 3.249], [4.019, 5.802, 11.532], [11.311, 3.534, 0.651], [3.55, 8.928, 0.377], [3.776, 9.365, 6.249], [10.559, 10.626, 7.743], [6.071, 10.872, 10.699], [1.986, 9.412, 4.128], [4.844, 9.965, 4.002], [1.091, 5.537, 7.568], [1.505, 9.08, 10.356], [5.953, 8.572, 2.103], [4.029, 9.657, 9.343], [3.222, 0.166, 2.31], [1.507, 0.837, 4.658], [6.475, 7.329, 7.972], [1.698, 11.137, 8.784], [9.217, 0.48, 3.504], [11.368, 7.055, 4.359], [10.684, 5.237, 6.164], [8.094, 7.066, 5.716], [2.224, 7.116, 2.922], [7.814, 9.787, 4.106], [5.988, 0.386, 2.46], [4.675, 1.349, 0.367], [10.712, 10.021, 4.784], [5.549, 3.157, 2.164], [7.105, 2.761, 4.586]], "Te": [[7.077, 8.456, 6.585], [10.796, 11.292, 10.928], [4.598, 4.048, 5.877], [5.883, 5.939, 11.233], [0.424, 7.869, 2.832], [4.698, 2.825, 10.774], [2.516, 5.172, 8.717], [1.693, 1.169, 2.758], [9.319, 10.264, 3.038], [6.864, 7.064, 2.859], [1.0, 2.806, 11.074], [10.717, 5.668, 9.198], [3.265, 8.034, 4.445], [4.158, 11.051, 5.361], [11.561, 3.644, 5.51], [2.94, 10.291, 10.819], [0.394, 0.324, 7.711], [7.64, 1.447, 5.936]]}}, "structure_relaxed_by_dft": {"cubic_cell_side_angstrom": 11.633, "positions_angstrom": {"Al": [[7.174, 3.387, 2.932], [0.586, 6.431, 5.919], [4.583, 1.447, 2.195], [0.793, 10.781, 4.55]], "Bi": [[2.278, 7.181, 11.422], [8.425, 4.955, 5.513], [9.713, 5.39, 1.356], [3.811, 4.477, 2.384], [7.203, 0.576, 0.509], [5.838, 0.543, 8.635], [2.044, 8.88, 7.747], [8.704, 2.86, 8.778], [10.272, 1.97, 2.197]], "Ga": [[8.702, 10.485, 8.529], [6.369, 10.231, 2.873], [5.871, 9.286, 9.904], [6.565, 5.557, 8.094], [10.597, 9.243, 6.415]], "O": [[3.714, 5.256, 7.144], [9.599, 5.686, 10.853], [5.784, 11.478, 6.228], [0.771, 5.579, 10.188], [5.662, 6.024, 1.845], [6.526, 2.311, 7.183], [8.864, 9.102, 7.169], [9.162, 2.552, 6.616], [4.377, 5.209, 4.409], [9.31, 10.374, 10.245], [0.482, 11.258, 2.791], [8.361, 2.786, 1.786], [3.814, 2.058, 9.398], [1.295, 4.854, 4.936], [10.712, 3.823, 8.982], [6.457, 2.2, 10.092], [5.437, 5.193, 9.455], [10.464, 3.613, 3.94], [8.033, 0.532, 8.142], [2.226, 7.312, 5.813], [0.024, 7.891, 6.979], [9.679, 0.805, 0.287], [11.519, 6.613, 1.534], [7.744, 5.016, 3.334], [6.856, 9.797, 8.405], [6.103, 7.746, 10.816], [7.952, 10.491, 1.647], [8.363, 7.137, 1.697], [6.16, 4.983, 6.34], [0.818, 1.057, 0.211], [1.096, 10.582, 6.385], [2.89, 6.945, 9.213], [11.023, 0.87, 9.48], [8.261, 4.88, 8.125], [2.569, 3.281, 0.439], [3.449, 2.469, 3.257], [4.028, 5.823, 11.561], [11.33, 3.555, 0.683], [3.518, 8.936, 0.365], [3.797, 9.401, 6.267], [10.593, 10.667, 7.723], [6.172, 10.934, 10.703], [2.004, 9.463, 4.126], [4.884, 10.025, 4.053], [1.07, 5.555, 7.555], [1.527, 9.061, 10.331], [5.989, 8.602, 2.106], [4.064, 9.712, 9.394], [3.213, 0.19, 2.315], [1.543, 0.831, 4.682], [6.505, 7.368, 7.972], [1.708, 11.106, 8.792], [9.239, 0.476, 3.527], [11.385, 7.108, 4.365], [10.692, 5.238, 6.123], [8.121, 7.088, 5.734], [2.199, 7.149, 2.935], [7.845, 9.812, 4.133], [5.995, 0.401, 2.489], [4.702, 1.362, 0.38], [10.753, 10.058, 4.781], [5.573, 3.161, 2.188], [7.153, 2.746, 4.607]], "Te": [[7.12, 8.479, 6.59], [10.834, 11.299, 10.974], [4.557, 4.111, 5.895], [5.881, 5.963, 11.241], [0.402, 7.889, 2.827], [4.735, 2.816, 10.804], [2.469, 5.18, 8.709], [1.704, 1.192, 2.794], [9.33, 10.3, 3.065], [6.856, 7.085, 2.87], [0.989, 2.821, 11.152], [10.688, 5.673, 9.288], [3.247, 8.071, 4.431], [4.178, 11.085, 5.406], [11.577, 3.676, 5.454], [2.919, 10.288, 10.835], [0.41, 0.291, 7.74], [7.695, 1.448, 5.947]]}}, "run_times": ["melt and quench on the learned potential PET-MAD-S 1.6 (with VASP's single points, to correct its pressure), 6 runs (96 to 104 atoms): 6,765 to 8,583 s each on 4 vCPUs (AMD EPYC).", "r²SCAN+rVV10 relaxation in VASP, 6 runs (96 to 104 atoms): 794 to 2,068 s each on 16 vCPUs (AMD EPYC).", "r²SCAN response to a field in VASP, 4 runs (99 to 104 atoms): 2,003 to 3,806 s each on 16 vCPUs (AMD EPYC).", "a step, with no result, 2 runs: 4,956 to 5,784 s each on 16 vCPUs (AMD EPYC).", "r²SCAN+rVV10 elastic constants in VASP, 6 runs (96 to 104 atoms): 1,403 to 3,307 s each on 16 vCPUs (AMD EPYC).", "HSE06 levels in VASP, 4 runs (99 to 104 atoms): 160 to 372 s each on 16 vCPUs (AMD EPYC).", "r²SCAN optical spectrum in VASP, 4 runs (99 to 104 atoms): 609 to 1,062 s each on 16 vCPUs (AMD EPYC).", "r²SCAN+rVV10 force constants in VASP, 3 runs (99 to 104 atoms): 1,437 to 1,644 s each on 16 vCPUs (AMD EPYC)."]}